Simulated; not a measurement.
{"formula": "Pt2NiSn", "space_group": "I4/mmm", "property": "Mössbauer parameters", "of": {"nucleus": "119Sn"}, "method": {"name": "r²SCAN", "program": "dft", "known_error": "In our tests its isomer shifts missed 27 measured ones by 0.12 mm/s on average, and its splittings were typically a quarter off, and too large for tin(II)."}, "notes": ["The parameters are for atoms at rest. Velocities are for the γ ray of 23.87 keV. The splitting has the sign of eQVzz, for the excited level's tabulated quadrupole moment Q of −132 mb (Stone, IAEA, INDC(NDS)-0833, 2021).", "The hyperfine field rests on the calculated magnetic order, leaves out its orbital and dipolar parts, and isn't given as a value. At Sb in Pd₂MnSb it was 15% too large (Phys. Rev. C 13, OSTI 7362589).", "The isomer shift is against CaSnO₃ or SnO₂, from the density at the nucleus by a straight line that is fitted to the measured shifts of 27 sites. How well it ranks similar crystals hasn't been tested.", "Spin–orbit coupling is left out, which can move the gradients at and beside Pt and Sn. In our tests it moved some heavy elements' by next to nothing, and Bi's in Bi₂Se₃ by over half.", "The gradients are those of the magnetic state, whose order, uneven filling of the orbitals or slight distortion can give a site a gradient or an asymmetry that the structure's symmetry forbids."], "caution": "The crystal's structure or ground state is in some doubt; see the notes after the results.", "values": {"sites": {"Sn": {"isomer_shift_mm_per_s": 1.13, "quadrupole_splitting_mm_per_s": 0.21, "Vzz_1e21_V_per_m2": -2.52, "asymmetry": 0, "Vzz_axis": "along c", "contact_hyperfine_field_T": null}}}, "structure": {"cell": {"a": 4.003, "c": 7.567}, "sites": [["Pt", "4d", 0, 0.5, 0.25], ["Ni", "2a", 0, 0, 0], ["Sn", "2b", 0, 0, 0.5]], "relaxed_in": "r²SCAN", "starting_structure": "a calculated one from the Alexandria database"}, "ground_state": {"method": "r²SCAN", "program": "dft", "energy_above_hull_meV_per_atom": 60, "magnetic_order": "antiferromagnetic", "kind_of_order_is_decided_in_this_method": false}, "notes_on_the_results": {"notes": ["At Sn the calculation gives a contact hyperfine field of size 3.9 T.", "By Löwdin's projections, Sn's valence shell holds 1.37 s and 2.89 p electrons, of which the p orbital along the axis of Vzz holds 0.99 electrons, and the two across it 0.95 each on average. These counts move charge from anions to cations, so they compare only between sites with like neighbours, and to about 0.03 electron. In our tests an imbalance of under 0.2 electron followed the gradient poorly. In a few test crystals an s electron was worth about +3.6 mm/s of shift, and a p electron −0.4.", "The remaining notes are on the crystal's structure and ground state.", "Another structure of this formula, one built by analogy with a form of Pt₂NiGe, in space group P4/mmm, lies 40 meV per atom below the crystal.", "The magnetic order is undecided, since the lowest states are too close to rank with confidence. Only some starts reach its moments, and DFT often gives such a metal moments that the real one lacks, so this one's may not be real."]}, "run_times": {"this_property": ["r²SCAN single point with electric field gradients, 2 runs (8 atoms, spin-polarised): 24 s (1,452 k-points) and 37 s (3,150 k-points) on 16 vCPUs (Intel Xeon).", "r²SCAN single point (8 atoms, 1,728 k-points, spin-polarised): 15 s on 16 vCPUs (AMD EPYC).", "Together these used 20 vCPU-minutes."]}}